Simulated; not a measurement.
{"formula": "KV2O4(IO3)3", "space_group": "Ima2", "property": "the band gap in LAK, TASK, mTASK or HLE17, semilocal stand-ins for a hybrid", "method": {"name": "a meta-GGA made for gaps, starting from the crystal as relaxed in r²SCAN", "program": "VASP 6.6.1", "settings": {"functional": "HLE17"}, "run_in": "HLE17", "in_general": "Each meta-GGA is self-consistent on the ground state's structure and magnetic order, without spin–orbit coupling. Against measured gaps, our mean signed errors for s–p semiconductors and for insulators over 4.5 eV were: TASK +0.1 and −0.5 eV, mTASK +0.4 and +0.5, LAK −0.2 and −2.4, HLE17 −0.3 and −1.7, and r²SCAN −0.6 and −2.5. All were low for oxides with empty d shells, and TASK averaged −0.7 in oxides and fluorides. VASP gives the levels, and our own scripts find the band edges. Any check in GPAW calls Libxc through a wrapper of our own for LAK and HLE17, and makes some of its PAW files afresh.", "caveats": ["HLE17's authors scaled its exchange and correlation empirically, partly to match semiconductors' measured band gaps, and this crystal may have been among those used."]}, "structure": {"cell": {"a": 13.806, "b": 10.267, "c": 8.093}, "sites": [["K", "4b", 0.25, 0.1064, 0.0047], ["V", "8c", 0.129, 0.017, 0.4594], ["I", "4b", 0.25, 0.7199, 0.2141], ["I", "8c", 0.0113, 0.2457, 0.2268], ["O", "4a", 0, 0, 0.5043], ["O", "4b", 0.25, 0.5191, 0.8795], ["O", "4b", 0.25, 0.6525, 0.4179], ["O", "8c", 0.0408, 0.1581, 0.9037], ["O", "8c", 0.1005, 0.11, 0.2551], ["O", "8c", 0.0973, 0.6597, 0.7982], ["O", "8c", 0.1496, 0.6175, 0.1309], ["O", "8c", 0.1531, 0.141, 0.5743]], "relaxed_in": "r²SCAN", "starting_structure": "a measured one from the Crystallography Open Database"}, "values": {"band_gap_in_HLE17_in_eV": 1.71, "excess_of_the_least_direct_gap_over_the_band_gap_in_HLE17_in_eV": 0}, "notes_on_the_results": {"notes": ["Band gap in HLE17, by VASP, on the structure that r²SCAN gave: 1.71 eV, direct, at the zone-boundary point k = (1, 0, 0). Here k is in the reciprocal axes of the conventional cell.", "Band gap in r²SCAN itself, by our DFT code in the ground state: 1.85 eV, direct, at the zone-boundary point k = (1, 0, 0)."]}, "run_times": {"this_calculation": ["VASP, HLE17 ground state and band-edge search (38 atoms, 3×3×3 k-mesh): 36 min on 16 vCPUs (AMD EPYC)."]}}